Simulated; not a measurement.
{"formula": "NaBa3MoO6", "space_group": "C2/c", "property": "Bader charges", "method": {"name": "r²SCAN+U (U = 2.7 eV on Mo), with Bader's analysis of the density", "program": "our DFT code", "known_error": "In our tests on over 100 crystals, our DFT code's and VASP's mean charges of an element differed by 0.01 e in the median, and by about 0.3 e at most, in perchlorates, where our DFT code's match a calculation with all the electrons."}, "notes": ["Sites are numbered by element in the order of the structure's list, and are given only where an element's atoms differ by 0.05 e or more.", "A Bader charge is not an oxidation state: in a salt it's usually smaller, and in an alloy it also counts how the atoms share the space.", "Our own script averages the atoms' charges, and gives any maximum of the density on a bond between two like atoms of a non-metal or metalloid to those atoms.", "The remaining notes are on the crystal's structure and ground state.", "The gap in r²SCAN+U may be too narrow, but a U on Mo or W can also open a gap in a crystal that is really a metal.", "r²SCAN+U can choose the wrong magnetic order, or give one to a crystal that really has none.", "A U can give moments to a compound with one d electron that really has none, as it does the metal SrVO₃, and VO₂, whose ions really pair.", "With a U, an order of the d orbitals can distort a crystal far more than it really does."], "caution": "The crystal's structure or ground state is in some doubt; see the notes after the results.", "values": {"mean_charges_e": {"Na": 0.86, "Ba": 1.54, "Mo": 2.57, "O": -1.34}, "charges_of_unlike_sites_e": {"O1": -1.36, "O2": -1.36, "O3": -1.31}, "mean_basin_volumes_Å3": {"Na": 8.5, "Ba": 23.9, "Mo": 9.3, "O": 15.1}}, "structure": {"cell": {"a": 9.981, "b": 10.26, "c": 7.039, "beta": 93.04}, "sites": [["Na", "4e", 0, 0.7436, 0.25], ["Ba", "4e", 0, 0.3966, 0.25], ["Ba", "8f", 0.1742, 0.0708, 0.3948], ["Mo", "4c", 0.25, 0.25, 0], ["O", "8f", 0.0743, 0.1568, 0.0477], ["O", "8f", 0.1437, 0.4122, 0.9192], ["O", "8f", 0.2373, 0.189, 0.7406]], "relaxed_in": "r²SCAN+U (U = 2.7 eV on Mo)", "starting_structure": "a guess, made by putting other elements into another crystal's structure, and relaxing or resizing it with learned potentials"}, "ground_state": {"method": "r²SCAN+U", "program": "our DFT code", "energy_above_hull_meV_per_atom": 0, "magnetic_order": "ferromagnetic", "kind_of_order_is_decided_in_this_method": false}, "notes_on_the_results": {"notes": ["The remaining notes are on the crystal's structure and ground state.", "The crystal's relaxation began in space group R-3c with 22 atoms in the primitive cell, and didn't keep that symmetry.", "The magnetic order is undecided, since the lowest states are too close to rank with confidence.", "The gap depends on the order: in r²SCAN+U and on the same k-points, another state, with opposed spins and no net moment, has a gap that is 0.16 eV wider."]}, "run_times": {"this_property": ["Our DFT code, r²SCAN+U single point with Bader charges (22 atoms, 128 k-points, spin-polarised): 97 s on 16 vCPUs (Intel Xeon)."]}}